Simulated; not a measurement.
{"formula": "Ca2CoRu3Si4", "space_group": "P-4m2", "property": "relaxed structure and formation energy", "method": {"name": "r²SCAN", "program": "dft", "known_error": "On alloys and other crystals with few anions or none in our tests, it missed measured formation enthalpies by 0.05 eV per atom and volumes by 1.5% on average. Its competing phases and elements may have used any of our builds. Put on one zero, their energies agreed within 0.13 meV per atom in nine of ten, but about one magnetic run in fifty ended in another state."}, "notes": ["A learned potential took the relaxation's first steps, and DFT finished it. No distortion of lower symmetry was looked for, except any that an order of spins or orbitals brings, so the crystal may be unstable against one.", "The hull is built from a list of measured and predicted phases of these elements, in the same method. Most of those were relaxed by a learned potential and then loosely by DFT, which in a few left the potential's cell as it was.", "In our tests the cohesive energies of 22 transition metals missed by 0.4 eV per atom on average, and a compound carries its elements' errors in proportion.", "The states at the Fermi level are averaged over about 0.1 eV.", "A label such as Ru1 counts that element's sites, in the structure's order.", "Our list of phases has no other structure of this formula, so none was compared.", "r²SCAN puts the magnetic metals Cr, Fe and Co too low in energy beside many of their compounds, so one that has been made can seem unstable, most of all where that element is among its competing phases. In our tests, the formation energies of CoSb, Co₂P, Zr₂Co, HfCo₂, FeGe, FeSi and Cr₃Si lay about 0.1 to 0.2 eV per atom above measured ones, but those of Pt's alloys with Cr or Fe (CrPt₃, FePt, FePt₃ and Fe₃Pt) lay about as far below."], "structure": {"cell": {"a": 4.111, "c": 9.71}, "sites": [["Ca", "2g", 0, 0.5, 0.2481], ["Co", "1a", 0, 0, 0], ["Ru", "1b", 0.5, 0.5, 0], ["Ru", "1c", 0.5, 0.5, 0.5], ["Ru", "1d", 0, 0, 0.5], ["Si", "2g", 0, 0.5, 0.617], ["Si", "2g", 0, 0.5, 0.8861]], "relaxed_in": "r²SCAN", "before_relaxation": {"source": "a calculated one, made by putting other elements into a structure from the Materials Project or the Crystallography Open Database and relaxing it with the learned potential PET-OMat", "space_group": "P-4m2", "cell": {"a": 4.133, "c": 9.758}, "sites": [["Ca", "2g", 0, 0.5, 0.2489], ["Co", "1a", 0, 0, 0], ["Ru", "1b", 0.5, 0.5, 0], ["Ru", "1c", 0.5, 0.5, 0.5], ["Ru", "1d", 0, 0, 0.5], ["Si", "2g", 0, 0.5, 0.6184], ["Si", "2g", 0, 0.5, 0.8849]]}}, "values": {"formation_energy_eV_per_atom": -0.708, "energy_above_hull_meV_per_atom": 19, "cohesive_energy_eV_per_atom": 5.35, "band_gap_eV": 0.0, "states_at_fermi_level_per_eV_per_atom": 0.51, "unenhanced_sommerfeld_coefficient_mJ_per_K2_per_mol_of_atoms": 1.21, "density_g_per_cm3": 5.61, "volume_Å3_per_atom": 16.41, "magnetic_order": "none", "dimensions_of_bonding": 3, "is_polar": false, "nearest_neighbours_Å": {"Co–Si": 2.33, "Ru–Si": 2.33, "Ca–Co": 3.17}, "neighbours": {"Ca": "2 Co at 3.17 Å, 6 Ru (2 at 3.17 and 4 at 3.20 Å) and 8 Si at 3.19 Å [2 more Si at 3.51 to 3.58 Å]", "Co": "4 Si at 2.33 Å, 4 Ru at 2.91 Å and 4 Ca at 3.17 Å", "Ru1": "4 Si at 2.33 Å, 4 Co at 2.91 Å and 4 Ca at 3.17 Å", "Ru2 and Ru3": "4 Si at 2.35 Å, 4 Ru at 2.91 Å and 4 Ca at 3.20 Å", "Si1": "4 Ru at 2.35 Å, 1 Si at 2.61 Å and 4 Ca at 3.19 Å [1 more Ca at 3.58 Å]", "Si2": "2 Co at 2.33 Å, 2 Ru at 2.33 Å, 1 Si at 2.61 Å and 4 Ca at 3.19 Å [1 more Ca at 3.51 Å]"}, "lowest_mixture_of_other_formulas": [{"formula": "CaRu2Si2", "space_group": "I4/mmm", "share_of_atoms": 0.75, "formation_energy_eV_per_atom": -0.786, "structure_is_by_analogy": true}, {"formula": "CaCo2Si2", "space_group": "I4/mmm", "share_of_atoms": 0.25, "formation_energy_eV_per_atom": -0.547, "structure_is_from": "the Materials Project"}], "energy_above_that_mixture_meV_per_atom": 19}, "notes_on_the_results": {"notes": ["The formation energy is relative to fcc Ca, ferromagnetic fcc Co (lower in r²SCAN than its usual form), hcp Ru and diamond Si.", "No lower state came from starting with parallel or opposed spins."]}, "run_times": {"relaxation_and_ground_state": ["r²SCAN single point, 10 runs: from 11 s (10 atoms, 196 k-points, light settings) to 57 s (20 atoms, 100 k-points, spin-polarised, light settings) on 4 vCPUs (AMD EPYC), summing to 4.3 min.", "r²SCAN single point (20 atoms, 128 k-points, spin-polarised, light settings): 29 s on 16 vCPUs (AMD EPYC).", "r²SCAN relaxation (10 atoms, 256 k-points, 6 steps): 11 s on 16 vCPUs (AMD EPYC).", "r²SCAN single point with band energies (10 atoms, 256 k-points, bands at 148 k-points): 13 s on 16 vCPUs (AMD EPYC).", "Together these used 31 vCPU-minutes."]}}